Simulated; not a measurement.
{"material": "amorphous SiO₂/largely crystalline HfO₂ with an oxide layer of 75% Sr and 25% Nb", "family": "dipole layers between amorphous silica and largely crystalline hafnia", "design": {"dopant": "Nb", "codopant": "Sr", "share": 75}, "added_cations_1e14_per_cm2": {"Nb": 1.81, "Sr": 5.44}, "method": "Learned potentials made this structure. NEP89 quenched the two films, and PET-MAD relaxed them, and then, with every mass set to 25 u, melted the middle of the stack at 5000 K, held it at 3200 K for 4.5 ps, cooled it to 1400 K in 9 ps and then to 100 K, and relaxed it. r²SCAN at 500 eV (PAW, Γ point, dipole correction) then relaxed it for up to 12 steps, towards 0.12 eV/Å. Atoms tagged 0 stayed where the potentials put them, and those tagged 2 moved as one body. The undoped stacks' and crystalline oxides' values were calculated beforehand in the DFT code, with the same PAW files. A threshold shift is the vacuum step of a blank, which is the same stack with a layer of HfO₂, less this stack's.", "check_against_measurements": "This method missed its check: for six elements, differences between mean shifts were 0.32 V off, where 0.25 was allowed and predicting no change gives 0.44. That supports a large change's direction, and not its size. The other quantities are unchecked. No measured shift was compared for Nb. Measured with Sr alone, in other stacks: the most negative of five caps of unknown dose (Kirsch et al., Applied Physics Letters, 2008), whose shifts were 0.25 to 0.6 V in size (Sivasubramani et al., VLSI Symposium 2007).", "limits": "There is no silicon channel, gate metal or fixed charge, and the layer was put at the interface by hand. The potentials have no explicit long-range electrostatics. PET-MAD's energies favour large dipoles more than r²SCAN's do, so it probably exaggerates differences between layers. The slab's free faces can set its gap. The melt's height is fixed by an assumed volume for each oxide, which the added thickness mostly repeats.", "note": "This is one small glass. Its step scatters from glass to glass by 0.6 to 1.2 V, depending on the layer, so only the mean of many is a prediction. A state's shares are as the DFT code divides it among the atoms, and another division would give other shares.", "zero_of_the_shifts": "The blank only adds HfO₂ to HfO₂, which should shift nothing, yet its vacuum step lies 0.26 ± 0.05 V from that of the stack with no layer, for an unknown cause. So the zero of these shifts is unsure by about that much, and those from the blank were mostly more negative than the measured ones.", "threshold_shift_of_all_cells_V": {"mean": -0.974, "standard_error": 0.083, "cells": 128, "mean_from_the_stack_with_no_layer": -0.709}, "r2SCAN": {"vacuum_step_hafnia_less_silica_eV": -0.512, "slab_gap_eV": 3.766, "highest_filled_state_shares": {"O": 0.95, "Si": 0.0, "Hf": 0.05, "Sr": 0.0, "Nb": 0.0}, "lowest_empty_state_shares": {"O": 0.34, "Si": 0.01, "Hf": 0.03, "Sr": 0.02, "Nb": 0.6}, "threshold_shift_V": -0.877, "largest_force_left_eV_per_angstrom": 0.112, "dopants": {"Nb": {"effective_coordination_number": 4.12, "oxygen_bond_angstrom": 1.897, "share_of_its_oxygens_on_Si": 0.3, "share_of_its_oxygens_on_Hf": 0.5}, "Sr": {"effective_coordination_number": 5.0, "oxygen_bond_angstrom": 2.544, "share_of_its_oxygens_on_Si": 0.48, "share_of_its_oxygens_on_Hf": 0.43}}, "Si_O_Si_bridges": 43, "oxygens_on_one_Si": 10, "O_O_bonds": 0}, "structure_from_the_learned_potentials": {"cell_angstrom": [10.5, 10.5, 29.0], "elements": "O O O Si O O Si Si O O O O O O Si O O Si Si O O O Si O O Si Si Si Si O O O Si Si O O O O O O O O O Si O Si O O O O O O Si Si Si O Si O Si O Si O O Si O Si Si O O O O O O O Hf O O O Hf O O O Hf O O O O Hf Hf Hf O Hf Hf Hf O Hf Hf O Hf O Hf Hf O O O Hf Hf O O O O O Hf O O O Hf O O O Hf Hf O Hf O Hf Hf O O O O O O O O O Hf O O O O O O O O Sr Nb Sr Sr O Sr O O O Sr O O O O O Sr O Nb", "tags": "0010101110110011100001100000111101010111100011001100110001111111000011002121222112111212221121211121112122122111121222122221211111122211222212121111111111111111111", "positions_angstrom": [[1.993, 1.491, 8.768], [4.124, 2.274, 7.371], [2.2, 9.048, 12.217], [9.264, 4.665, 5.847], [8.728, 8.766, 9.834], [5.684, 2.677, 5.34], [5.012, 10.001, 9.377], [9.329, 3.324, 16.35], [8.41, 0.779, 10.326], [8.797, 4.752, 7.402], [4.593, 7.972, 12.245], [0.5, 5.741, 9.57], [2.145, 7.383, 7.832], [10.11, 0.345, 8.524], [5.091, 4.136, 10.146], [10.448, 10.172, 11.606], [3.708, 3.697, 9.423], [0.971, 0.713, 7.761], [4.201, 2.12, 5.766], [4.209, 0.537, 5.404], [8.827, 8.846, 5.857], [10.345, 4.654, 16.322], [8.744, 10.248, 9.1], [0.707, 1.694, 6.478], [6.186, 9.282, 5.836], [2.077, 8.446, 6.599], [9.853, 7.606, 6.167], [4.667, 9.713, 6.224], [5.355, 1.371, 11.558], [0.021, 7.59, 12.269], [7.057, 7.179, 11.425], [6.439, 4.22, 9.186], [0.854, 7.152, 8.796], [10.219, 6.185, 13.003], [7.365, 2.613, 7.471], [5.218, 3.048, 11.388], [4.688, 10.034, 7.813], [3.711, 9.341, 10.097], [0.8, 3.448, 10.994], [0.997, 8.298, 9.948], [4.253, 0.257, 12.235], [10.065, 7.369, 7.793], [2.804, 2.816, 5.193], [7.881, 3.848, 8.388], [5.269, 0.996, 9.958], [8.952, 0.368, 11.85], [1.689, 9.894, 7.204], [1.978, 3.761, 7.47], [9.579, 5.157, 11.879], [5.0, 5.587, 10.915], [3.549, 8.567, 5.923], [7.71, 10.076, 7.86], [3.714, 9.276, 11.711], [10.285, 4.507, 10.43], [2.926, 2.761, 8.338], [8.186, 3.61, 5.174], [1.425, 3.113, 6.084], [6.229, 9.141, 10.012], [7.496, 8.642, 10.907], [7.973, 9.54, 12.194], [5.61, 6.66, 12.011], [9.17, 1.504, 12.961], [6.638, 1.29, 12.465], [0.754, 8.78, 11.475], [9.304, 6.249, 5.43], [7.235, 2.443, 5.848], [7.643, 9.903, 6.25], [7.726, 0.898, 5.558], [8.939, 3.84, 9.676], [9.966, 1.829, 16.359], [0.268, 4.088, 5.514], [0.856, 7.983, 5.615], [8.194, 4.794, 23.773], [6.725, 8.264, 19.829], [1.65, 3.042, 23.397], [6.707, 4.796, 19.943], [8.192, 1.295, 23.769], [0.178, 10.043, 22.012], [9.565, 8.292, 22.299], [4.01, 1.308, 20.128], [6.44, 10.068, 18.119], [0.176, 3.044, 22.01], [5.262, 8.257, 18.224], [9.266, 8.326, 20.145], [9.275, 4.725, 20.181], [2.901, 10.05, 21.814], [6.477, 6.457, 18.034], [1.651, 10.043, 23.4], [1.651, 6.541, 23.393], [6.901, 6.542, 23.401], [9.903, 8.022, 16.292], [2.55, 3.016, 19.669], [4.317, 8.294, 22.296], [2.586, 9.967, 19.694], [2.945, 8.294, 23.766], [7.814, 10.017, 19.682], [7.791, 6.54, 19.73], [4.99, 8.226, 16.235], [6.897, 3.042, 23.398], [1.901, 7.685, 15.292], [7.794, 3.056, 19.699], [10.497, 4.865, 18.521], [0.502, 1.293, 23.826], [3.904, 9.982, 18.21], [2.945, 4.792, 23.764], [9.564, 1.293, 22.298], [0.046, 1.171, 18.342], [5.754, 8.296, 23.826], [5.427, 3.041, 22.008], [4.005, 8.28, 20.146], [9.292, 1.428, 19.985], [4.952, 1.188, 16.365], [5.263, 1.231, 18.494], [2.903, 6.544, 21.81], [3.931, 6.522, 18.198], [5.429, 6.544, 22.011], [4.312, 1.292, 22.298], [0.504, 4.795, 23.823], [6.324, 2.991, 18.188], [8.152, 10.043, 21.815], [6.9, 10.043, 23.398], [9.563, 4.793, 22.299], [8.195, 8.293, 23.771], [5.214, 4.783, 18.45], [0.504, 8.29, 23.824], [2.688, 6.583, 19.718], [10.36, 8.322, 18.36], [8.874, 3.501, 17.95], [6.75, 1.277, 19.981], [1.509, 1.188, 19.857], [2.83, 2.844, 14.927], [8.151, 6.543, 21.815], [0.179, 6.542, 22.004], [5.752, 4.792, 23.823], [3.801, 3.022, 18.065], [9.176, 6.532, 18.301], [4.316, 4.792, 22.294], [5.751, 1.292, 23.824], [2.898, 3.038, 21.811], [2.943, 1.294, 23.774], [4.013, 4.742, 20.136], [8.149, 3.046, 21.814], [1.444, 8.214, 19.716], [5.431, 10.044, 22.005], [1.004, 5.565, 13.815], [0.867, 2.955, 13.299], [4.454, 2.946, 15.743], [3.112, 9.878, 15.986], [7.29, 6.09, 15.706], [9.28, 6.454, 14.307], [7.295, 1.065, 14.831], [0.959, 3.038, 18.326], [1.523, 4.917, 19.857], [5.654, 2.905, 14.399], [7.366, 3.676, 12.758], [1.227, 10.024, 17.912], [5.0, 4.745, 16.335], [8.211, 3.528, 15.225], [9.191, 10.026, 18.195], [1.102, 6.505, 17.656], [3.93, 6.462, 14.959], [5.872, 5.965, 13.434], [0.455, 6.646, 15.709]]}, "structure_after_r2SCAN": {"cell_angstrom": [10.5, 10.5, 29.0], "elements": "O O O Si O O Si Si O O O O O O Si O O Si Si O O O Si O O Si Si Si Si O O O Si Si O O O O O O O O O Si O Si O O O O O O Si Si Si O Si O Si O Si O O Si O Si Si O O O O O O O Hf O O O Hf O O O Hf O O O O Hf Hf Hf O Hf Hf Hf O Hf Hf O Hf O Hf Hf O O O Hf Hf O O O O O Hf O O O Hf O O O Hf Hf O Hf O Hf Hf O O O O O O O O O Hf O O O O O O O O Sr Nb Sr Sr O Sr O O O Sr O O O O O Sr O Nb", "tags": "0010101110110011100001100000111101010111100011001100110001111111000011002121222112111212221121211121112122122111121222122221211111122211222212121111111111111111111", "positions_angstrom": [[1.993, 1.491, 8.768], [4.124, 2.274, 7.371], [2.151, 9.012, 12.222], [9.264, 4.665, 5.847], [8.703, 8.74, 9.811], [5.684, 2.677, 5.34], [4.962, 9.986, 9.375], [8.789, 3.159, 16.022], [8.375, 0.744, 10.294], [8.797, 4.752, 7.402], [4.537, 7.944, 12.184], [0.53, 5.714, 9.493], [2.145, 7.383, 7.832], [10.11, 0.345, 8.524], [5.079, 4.146, 10.097], [10.382, 10.128, 11.648], [3.699, 3.727, 9.383], [0.971, 0.713, 7.761], [4.201, 2.12, 5.766], [4.209, 0.537, 5.404], [8.827, 8.846, 5.857], [9.84, 4.447, 15.996], [8.747, 10.226, 9.085], [0.707, 1.694, 6.478], [6.186, 9.282, 5.836], [2.077, 8.446, 6.599], [9.853, 7.606, 6.167], [4.667, 9.713, 6.224], [5.272, 1.367, 11.521], [-0.007, 7.493, 12.172], [7.014, 7.148, 11.36], [6.467, 4.249, 9.193], [0.854, 7.152, 8.796], [10.148, 6.05, 12.804], [7.365, 2.613, 7.471], [5.197, 3.041, 11.312], [4.688, 10.034, 7.813], [3.656, 9.306, 10.066], [0.896, 3.368, 10.744], [0.973, 8.308, 9.932], [4.185, 0.236, 12.197], [10.065, 7.369, 7.793], [2.804, 2.816, 5.193], [7.881, 3.848, 8.388], [5.161, 0.99, 9.928], [8.864, 0.34, 11.826], [1.689, 9.894, 7.204], [1.978, 3.761, 7.47], [9.595, 5.019, 11.671], [4.937, 5.608, 10.817], [3.549, 8.567, 5.923], [7.71, 10.076, 7.86], [3.661, 9.256, 11.677], [10.342, 4.42, 10.264], [2.926, 2.761, 8.338], [8.186, 3.61, 5.174], [1.425, 3.113, 6.084], [6.192, 9.143, 9.997], [7.459, 8.618, 10.868], [7.923, 9.493, 12.172], [5.562, 6.642, 11.931], [9.084, 1.548, 12.841], [6.599, 1.208, 12.345], [0.699, 8.749, 11.465], [9.304, 6.249, 5.43], [7.235, 2.443, 5.848], [7.643, 9.903, 6.25], [7.726, 0.898, 5.558], [8.982, 3.725, 9.591], [9.292, 1.62, 16.01], [0.268, 4.088, 5.514], [0.856, 7.983, 5.615], [7.456, 4.602, 23.349], [6.029, 8.066, 19.408], [0.912, 2.85, 22.973], [5.999, 4.616, 19.507], [7.454, 1.103, 23.345], [-0.56, 9.851, 21.588], [8.827, 8.1, 21.874], [3.302, 1.107, 19.729], [5.789, 9.885, 17.731], [-0.562, 2.852, 21.586], [4.584, 8.092, 17.807], [8.548, 8.119, 19.724], [8.552, 4.555, 19.776], [2.163, 9.857, 21.39], [5.815, 6.269, 17.589], [0.912, 9.85, 22.975], [0.913, 6.349, 22.969], [6.163, 6.35, 22.977], [9.414, 7.817, 15.943], [1.888, 2.813, 19.26], [3.579, 8.102, 21.871], [1.912, 9.789, 19.273], [2.207, 8.102, 23.341], [7.123, 9.83, 19.271], [7.102, 6.35, 19.292], [4.408, 8.171, 15.834], [6.159, 2.85, 22.974], [1.493, 7.567, 15.156], [7.091, 2.883, 19.281], [9.847, 4.67, 18.203], [-0.236, 1.101, 23.401], [3.242, 9.842, 17.776], [2.207, 4.6, 23.34], [8.826, 1.1, 21.874], [-0.623, 0.975, 17.986], [5.015, 8.104, 23.402], [4.688, 2.849, 21.583], [3.297, 8.097, 19.701], [8.58, 1.233, 19.575], [4.55, 0.98, 15.992], [4.602, 1.048, 18.119], [2.165, 6.352, 21.385], [3.276, 6.346, 17.76], [4.691, 6.352, 21.587], [3.574, 1.1, 21.874], [-0.234, 4.603, 23.399], [5.682, 2.814, 17.738], [7.414, 9.851, 21.39], [6.162, 9.851, 22.974], [8.824, 4.601, 21.874], [7.457, 8.1, 23.347], [4.525, 4.606, 18.003], [-0.234, 8.098, 23.4], [1.992, 6.394, 19.273], [9.71, 8.165, 18.01], [8.249, 3.338, 17.58], [6.05, 1.106, 19.584], [0.81, 0.999, 19.482], [2.333, 2.152, 14.61], [7.413, 6.351, 21.391], [-0.559, 6.35, 21.58], [5.014, 4.6, 23.398], [3.161, 2.76, 17.655], [8.516, 6.332, 17.85], [3.578, 4.6, 21.869], [5.013, 1.1, 23.4], [2.16, 2.846, 21.386], [2.205, 1.102, 23.349], [3.313, 4.546, 19.679], [7.41, 2.854, 21.39], [0.749, 8.046, 19.37], [4.693, 9.852, 21.581], [0.894, 5.433, 13.672], [0.699, 2.788, 13.016], [3.938, 2.669, 15.343], [2.547, 9.868, 15.502], [7.068, 6.004, 15.485], [9.07, 6.226, 13.989], [6.846, 0.91, 14.76], [0.306, 2.844, 17.943], [0.837, 4.705, 19.534], [5.122, 2.688, 13.997], [7.313, 3.586, 12.599], [0.552, 9.837, 17.55], [4.254, 4.511, 15.902], [7.647, 3.43, 14.944], [8.516, 9.833, 17.786], [0.535, 6.301, 17.446], [3.531, 6.39, 14.548], [5.761, 5.901, 13.329], [0.086, 6.483, 15.49]]}, "run_times": ["melt and quench of 2 cells with the learned potential PET-MAD, 64 runs (163 atoms): 3,030 to 8,620 s each on 4 vCPUs (AMD EPYC, Intel Xeon).", "r²SCAN relaxation, 128 runs (163 atoms): 146 to 1,236 s each on 16 vCPUs (AMD EPYC, Intel Xeon).", "HSE06 single point, 4 runs (163 atoms): 432 to 804 s each on 16 vCPUs (AMD EPYC)."]}